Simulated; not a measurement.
{"formula": "Fr2K5O2Cl3", "space_group": "I4/mmm", "property": "relaxed structure and formation energy", "method": {"name": "r²SCAN+rVV10", "program": "dft", "known_error": "On compounds with a large volume per atom in our tests, it missed measured formation enthalpies by 0.06 eV per atom and volumes by 1.7% on average."}, "notes": ["The values with spin–orbit coupling rest on a further run, with no atom moved. All the others leave it out.", "The hull is built from a list of measured and predicted phases of these elements, in the same method. Most of those were relaxed by a learned potential and then loosely by DFT, which in a few left the potential's cell as it was.", "A label such as K1 counts that element's sites, in the structure's order.", "Our list of phases has no other structure of this formula, so none was compared.", "Nearly all the compounds of Fr from which the hull is built are copies of like elements' compounds, so a missing competing phase is likelier than usual.", "Francium has no stable isotope, so this crystal is radioactive.", "The gap in r²SCAN+rVV10 is typically 20 to 30% too narrow, by our tests."], "structure": {"cell": {"a": 5.131, "c": 27.412}, "sites": [["Fr", "4e", 0, 0, 0.194], ["K", "2a", 0, 0, 0], ["K", "8g", 0, 0.5, 0.0906], ["O", "4e", 0, 0, 0.094], ["Cl", "2b", 0, 0, 0.5], ["Cl", "4e", 0, 0, 0.3336]], "relaxed_in": "r²SCAN+rVV10", "before_relaxation": {"source": "a guess, made by putting other elements into another crystal's structure, with its cell estimated from like compounds, by learned potentials and a fit to DFT's volumes", "space_group": "I4/mmm", "cell": {"a": 5.204, "c": 27.948}, "sites": [["Fr", "4e", 0, 0, 0.193], ["K", "2a", 0, 0, 0], ["K", "8g", 0, 0.5, 0.0914], ["O", "4e", 0, 0, 0.0941], ["Cl", "2b", 0, 0, 0.5], ["Cl", "4e", 0, 0, 0.3305]]}}, "values": {"formation_energy_eV_per_atom": -1.73, "energy_above_hull_meV_per_atom": 14, "band_gap_eV": 1.32, "gap_is_direct": true, "least_direct_gap_eV": 1.32, "density_g_per_cm3": 3.59, "volume_Å3_per_atom": 30.07, "magnetic_order": "none", "formation_energy_with_spin_orbit_eV_per_atom": -1.731, "band_gap_with_spin_orbit_eV": 1.31, "least_direct_gap_with_spin_orbit_eV": 1.31, "dimensions_of_bonding": 3, "is_polar": false, "nearest_neighbours_Å": {"K–O": 2.57, "Fr–O": 2.74, "K–Cl": 3.3}, "neighbours": {"Fr": "1 O at 2.74 Å, 5 Cl (4 at 3.71 and 1 at 3.83 Å) and 4 K at 3.82 Å [FrOCl₅ octahedron, uneven bonds, angles 78 to 102°]", "K1": "2 O at 2.58 Å (180° apart), 8 K at 3.57 Å and 4 Cl at 3.63 Å [KO₂Cl₄ octahedron, uneven bonds]", "K2": "2 O at 2.57 Å (176° apart), 4 Cl (2 at 3.30 and 2 at 3.57 Å) and 6 K (2 at 3.57 and 4 at 3.63 Å) [KO₂Cl₄ octahedron, uneven bonds, angles 83 to 102°]", "O": "5 K (4 at 2.57 and 1 at 2.58 Å) and 1 Fr at 2.74 Å", "Cl1": "12 K (8 at 3.57 and 4 at 3.63 Å)", "Cl2": "4 K at 3.30 Å and 5 Fr (4 at 3.71 and 1 at 3.83 Å)"}, "lowest_mixture_of_other_formulas": [{"formula": "K2O", "space_group": "Fm-3m", "share_of_atoms": 0.5, "formation_energy_eV_per_atom": -1.214, "structure_is_from": "the Materials Project"}, {"formula": "FrCl", "space_group": "Pm-3m", "share_of_atoms": 0.333, "formation_energy_eV_per_atom": -2.266, "structure_is_by_analogy": true}, {"formula": "KCl", "space_group": "Fm-3m", "share_of_atoms": 0.167, "formation_energy_eV_per_atom": -2.288, "structure_is_from": "the Materials Project"}], "energy_above_that_mixture_meV_per_atom": 14}, "notes_on_the_results": {"notes": ["DFT reaches this structure both by itself and after a learned potential has taken the relaxation's first steps. No distortion of lower symmetry was looked for, except any that an order of spins or orbitals brings, so the crystal may be unstable against one.", "The formation energy is relative to bcc Fr (a calculated form, as the solid has never been made), bcc K, O₂ molecules and Cl₂ molecules.", "The relaxed crystal is itself among the listed phases, one built by analogy with a form of Cs₂K₅O₂Cl₃.", "No moments survive from a start with parallel spins.", "The band gap is direct, at Γ."]}, "run_times": {"relaxation_and_ground_state": ["The learned potential PET-MAD, first guess at the structure, which DFT may not use (12 atoms): 11 s on 4 vCPUs (AMD EPYC).", "r²SCAN+rVV10 single point, 3 runs (12 atoms, 25 k-points): from 29 s to 70 s (spin-polarised) on 4 vCPUs (Intel Xeon), summing to 2.8 min.", "r²SCAN+rVV10 relaxation, 3 runs (12 atoms, 25 k-points): from 72 s (3 steps) to 3.1 min (9 steps) on 4 vCPUs (Intel Xeon), summing to 6.1 min.", "r²SCAN+rVV10 relaxation (12 atoms, 100 k-points, 2 steps): 11 s on 16 vCPUs (AMD EPYC).", "r²SCAN+rVV10 single point with band energies, 2 runs (12 atoms, 25 k-points): 27 s (bands at 3 k-points) and 36 s (bands at 31 k-points) on 4 vCPUs (Intel Xeon).", "r²SCAN+rVV10+SOC single point with band energies (12 atoms, 25 k-points, bands at 6 k-points): 16 s on 16 vCPUs (AMD EPYC).", "Together these used 48 vCPU-minutes."]}}